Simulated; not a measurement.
{"material": "amorphous B₀.₆Nb₀.₄O₁.₉ on InGaSb₂", "family": "amorphous insulators on silicon, germanium and other cubic channels", "design": {"channel": "InGaSb2", "host": "B", "guest": "Nb", "share": 0.4, "nitrogen": 0}, "what": "band alignment of amorphous B₀.₆Nb₀.₄O₁.₉ and InGaSb₂(001), as the mean of 10 stacks", "method": "A stack is periodic, with two abrupt interfaces on InGaSb₂(001), and has no native oxide, interlayer, hydrogen or fixed charge. Both of the channel's faces end in Ga and In. The insulator has just enough extra anions to take the electrons of the faces' cut bonds. The channel is an unstrained, ordered cell of eight atoms, and not a random alloy. The insulator was melted and quenched between the faces by the learned potential PET-MAD, with every mass set to 25 u, under restraints that keep the channel whole, its back bonds free of anions, the anions apart and the film unpolarised. Then r²SCAN relaxed it for up to about eight steps at one k-point, with the channel's inner planes held, and lined up the two sides by the potentials at their atoms. The insulator's edges are medians over 6 cells of the glass alone, which PET-MAD quenched and r²SCAN relaxed. They are from PBE0 with 1/ε∞ of exact exchange, in one snapshot of PET-MAD's zero-point and 300 K vibrations. The channel's edges are HSE06's at r²SCAN's lattice, with the valence edge raised as spin–orbit coupling raises r²SCAN's. The code is our DFT code, but for the channel's lattice and spin–orbit shift and the glass's ε∞, which are VASP's. The optical permittivity is from r²SCAN in VASP.", "check_against_measurements": {"summary": "This method failed its check, against internal photoemission from one group on 12 channels and photoemission from seven groups on silicon. Between channels, a change in the insulator's conduction edge over the channel's valence edge was 0.68 eV off (root mean square), where 0.5 was allowed and predicting no change gives 0.70. A change of insulator was 0.69 eV off for electrons, against 0.64, and 0.87 for holes, against 0.92. Without silica, both were about twice as far off as predicting no change. Against internal photoemission, the conduction edges of insulators other than silica lay 0.5 eV too low on silicon, on average, and 0.5 eV too high on germanium. Barriers for holes were 0.7 eV too high on average, and Al₂O₃'s and HfO₂'s on silicon 0.9 to 2.3 eV too high. Nine of the alloy channels weren't compared, SiGe among them. The channel's gap, which the barrier for electrons subtracts, is unchecked, as are the density, the permittivity and the bonds.", "properties": {}}, "caveats": ["The potential feels no long-range field, and it sets where the ions near the interface end up, and so the interface's dipole. Melting eight pairs again in r²SCAN moved their mean barriers by up to 0.7 eV, and the standard errors leave that out.", "A stack has a gap if r²SCAN gives it over 0.3 eV at its one k-point. The others are averaged in, and the mean is unsound if they are the majority.", "By our own rule, a cell is partly crystallised if its cations' strongest Bragg peak is over half a perfect crystal's. Glassy ones have 0.15 to 0.4 of it, and some lie between.", "The hybrid's gaps of these glasses can miss those of real films by about 2 eV either way. Silica's is 9.9 eV against a measured 8.9 (Afanas'ev and Stesmans, 2000)."], "caution": "Some of these results are doubtful; see the notes after them.", "percent_of_stacks_with_a_gap": 90.0, "channel_gap_ev": 0.12, "values": {"electron_barrier_ev": 1.807, "hole_barrier_ev": 4.324, "insulator_gap_ev": 6.251, "density_g_cm3": 2.667, "optical_permittivity": 2.859}, "standard_errors_of_sampling": {"electron_barrier_ev": 0.18, "hole_barrier_ev": 0.188, "insulator_gap_ev": 0.206, "density_g_cm3": 0.05, "optical_permittivity": 0.1}, "standard_deviation_between_stacks_ev": 0.438, "with_the_glass_edges_from": {"r2scan": {"electron_barrier_ev": 0.79, "hole_barrier_ev": 2.745}, "hse06": {"electron_barrier_ev": 1.098, "hole_barrier_ev": 3.533}, "dielectric_dependent_pbe0_at_rest": {"electron_barrier_ev": 1.756, "hole_barrier_ev": 4.649}}, "partly_crystallised_but_counted_with_the_rest": {"stacks": "0 of 10", "cells_of_the_glass": "0 of 6"}, "definitions": "The barrier for holes is the channel's valence edge less the insulator's, and that for electrons is the insulator's conduction edge less the channel's. By our own rule, the glass's valence edge passes over one filled level for every 20 anions, which in oxides usually puts it 0.2 to 0.7 eV under the highest, and with nitrogen can put it further. Its conduction edge passes over up to as many empty levels that are spread over fewer than ten atoms.", "notes_on_the_results": {"caveats": ["The channel has next to no gap in this calculation, and any that the real one has would lower the barrier for electrons."]}, "run_times": ["r²SCAN and HSE06 on the channel's crystal in our DFT code (8 atoms): 296 s on 16 vCPUs (Intel Xeon).", "melt, quench and vibrations of the glass with PET-MAD, 6 runs (116 atoms): 2,376 to 4,167 s each on 4 vCPUs (AMD EPYC).", "r²SCAN relaxation of the glass in our DFT code, 6 runs (116 atoms): 283 to 1,138 s each on 16 vCPUs (AMD EPYC, Intel Xeon).", "levels of the glass in our DFT code, once with HSE06 and twice with dielectric-dependent PBE0, 6 runs (116 atoms): 295 to 1,042 s each on 16 vCPUs (AMD EPYC, Intel Xeon).", "melt and quench of the insulator on the channel with PET-MAD, 10 runs (280 atoms): 1,260 to 12,471 s each on 16 vCPUs (AMD EPYC).", "r²SCAN relaxation of the stack in our DFT code, 10 runs (280 atoms): 520 to 901 s each on 16 vCPUs (AMD EPYC, Intel Xeon)."]}